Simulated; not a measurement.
{"formula": "CuAuSeS3", "space_group": "P2_1/m", "property": "band gap under pressure", "method": {"name": "r²SCAN, from cells of slightly less and more volume with the shape and atoms relaxed, at 0 K", "program": "dft", "known_error": "In our tests of r²SCAN on nine mostly stiff crystals without moments, the gap's dE/d ln V was on average 1.0 eV from the measured one and its dE/dP 7 meV per GPa, though a soft crystal's error per GPa can be many times that."}, "notes": ["The slopes leave out spin–orbit coupling, which can change them.", "The remaining notes are on the crystal's structure and ground state.", "r²SCAN puts Cu's and Ag's filled d levels too high, so such a compound's gap is typically 0.6 to 1.1 eV too narrow, and can close."], "caution": "Some of these results are doubtful; see the notes after them.", "values": {"gap_slope_with_pressure_meV_per_GPa": -16.4, "gap_slope_with_log_volume_eV": 0.59, "least_direct_gap_slope_with_log_volume_eV": -0.18, "hydrostatic_bulk_modulus_GPa": 36.0}, "structure": {"cell": {"a": 4.621, "b": 6.937, "c": 7.746, "beta": 96.67}, "sites": [["Cu", "2e", 0.4333, 0.25, 0.3497], ["Au", "2a", 0, 0, 0], ["Se", "2e", 0.6463, 0.25, 0.0762], ["S", "2e", 0.5919, 0.25, 0.6392], ["S", "4f", 0.1271, 0.5137, 0.3071]], "relaxed_in": "r²SCAN", "starting_structure": "a calculated one from the Open Quantum Materials Database"}, "ground_state": {"method": "r²SCAN", "program": "dft", "energy_above_hull_meV_per_atom": 47, "band_gap_eV": 0.52, "band_gap_with_spin_orbit_eV": 0.55, "magnetic_order": "none"}, "notes_on_the_results": {"notes": ["With 2% less and more volume (steps of 0.02 in ln V), and the shape and atoms relaxed, the pressure changes by +0.77 and −0.67 GPa, which is a bulk modulus of 36.0 GPa. Each 1% of volume changes a by 0.86%, b by 0.10% and c by 0.07%, and the angles too.", "The r²SCAN gap changes by −12 meV when squeezed and by +12 meV when stretched, so dE/d ln V is 0.59 eV and dE/dP is −16.4 meV per GPa.", "The least direct gap changes by +4 meV when squeezed and by −4 meV when stretched, so its dE/d ln V is −0.18 eV and its dE/dP is 5.0 meV per GPa.", "A slope of under 1 eV in the volume is within the method's error, so even its sign is unsure."]}, "run_times": {"this_property": ["r²SCAN relaxation in a fixed cell, 7 runs (12 atoms, 160 k-points): from 12 s (2 steps) to 23 s (5 steps) on 16 vCPUs (AMD EPYC), summing to 2.2 min.", "r²SCAN single point with band energies, 3 runs (12 atoms, 90 k-points): from 8 s to 11 s (both of those: bands at 60 k-points) on 16 vCPUs (AMD EPYC), summing to 29 s.", "Together these used 44 vCPU-minutes."]}}